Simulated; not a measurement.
{"formula": "FeTa3S6", "space_group": "P6_322", "property": "surface energy and work function", "of": {"face": "(1 0 -1 0)", "termination": "half a plane of Ta2S4, with FeTa2S4 at 1.66 Å beneath it as cut"}, "method": {"name": "r²SCAN on a slab", "program": "dft", "known_error": "In our r²SCAN tests on four faces of Fe and Ni, work functions were 0.25 to 1.0 eV too low, and Fe's mean surface energy matched measurement; other magnets' are untested."}, "notes": ["The slab was started in the crystal's magnetic order, and no other was tried at the face.", "The surface stress is rough: in our test on one face of a metal, it went from 0.8 to 1.9 N/m with the mesh and the thickness.", "The moments are sizes, for each element's outermost atoms, however deep those lie. Each is within a sphere whose radius is about 0.4 of its atom's shortest bond, so a change in that bond at the face changes the value by that alone.", "The cut leaves half of one plane on each side, and a face that ends in a whole plane can have very different values.", "The cut breaks 11.3 Ta–S (2.46 to 2.50 Å), 11.3 Ta–Ta (3.33 Å) and 2.8 Fe–S (2.45 Å) bonds per nm², for the two new faces together.", "The slab is bare and stoichiometric. A learned potential (PET-OMat) chose its cut and starting positions, from which r²SCAN relaxed it. A reconstruction may have been missed, and no other thickness was tried.", "The values leave out spin–orbit coupling.", "The remaining notes are on the crystal's structure and ground state.", "Without a U, r²SCAN can turn an insulating sulfide or selenide with moments into a metal, as r²SCAN did GaV₄S₈ in our tests, though most such metals had no gap in HSE06 either.", "r²SCAN can give a metal moments that are too large, or that the real one lacks, and can choose the wrong order."], "caution": "Some of these results are doubtful; see the notes after them.", "values": {"surface_energy_J_per_m2": 1.43, "work_function_eV": 4.41, "tensile_surface_stress_averaged_over_directions_N_per_m": -0.1, "outer_atoms_move_out_from_slab_middle_A": {"S": 0.04, "Ta": -0.31}, "moment_within_spheres_of_topmost_atoms_μB": {"Fe": 2.94}, "their_moment_within_spheres_in_the_crystal_μB": {"Fe": 3.22}}, "structure": {"cell": {"a": 5.769, "c": 12.318}, "sites": [["Fe", "2c", "1/3", "2/3", 0.25], ["Ta", "2a", 0, 0, 0], ["Ta", "4f", "1/3", "2/3", 0.5018], ["S", "12i", 0, 0.3324, 0.3732]], "relaxed_in": "r²SCAN", "starting_structure": "a calculated one from the Materials Project", "slab": {"atoms": 80, "thickness_A": 20.0, "surface_cell": {"a": 5.76, "b": 12.32, "gamma": 90.0}}}, "ground_state": {"method": "r²SCAN", "program": "dft", "energy_above_hull_meV_per_atom": 0, "magnetic_order": "antiferromagnetic"}, "notes_on_the_results": {"notes": ["The final run, on a finer mesh than the relaxation's, leaves forces of up to 0.12 eV/Å, so the moves are rough.", "Another cut of this face gives 1.45 J/m², as the mean of its two sides.", "The remaining notes are on the crystal's structure and ground state.", "A non-collinear magnetic order, of which none was calculated, is likely to be lower.", "In its magnetic order, a distortion shifts atoms by up to 0.01 Å, which is averaged out in the structure that is given."]}, "run_times": {"this_property": ["The learned potential PET-OMat, first guess at the structure, which DFT may not use (40 atoms): 13 s on 4 vCPUs (AMD EPYC).", "The learned potential PET-OMat, screening and relaxations of candidate slabs, 5 runs: from 8 s (at most 96 atoms) to 3.7 min (at most 96 atoms, 5 faces) on 16 vCPUs, summing to 9.5 min.", "r²SCAN relaxation in a fixed cell, 4 runs (spin-polarised, cell with vacuum): from 3.0 min (40 atoms, 28 k-points, 4 steps) to 8.5 min (80 atoms, 21 k-points, 6 steps) on 16 vCPUs (AMD EPYC), summing to 23 min.", "r²SCAN relaxation in a fixed cell, 2 runs (120 atoms, 12 k-points, spin-polarised, cell with vacuum): 9.7 min (7 steps) and 30 min (14 steps) on 32 vCPUs (AMD EPYC).", "r²SCAN single point, 5 runs (spin-polarised): from 3.4 min (40 atoms, 350 k-points) to 10 min (40 atoms, 60 k-points, cell with vacuum) on 16 vCPUs (AMD EPYC), summing to 34 min.", "r²SCAN single point, 4 runs (spin-polarised): from 5.9 min (40 atoms, 300 k-points) to 17 min (120 atoms, 20 k-points, cell with vacuum) on 32 vCPUs (AMD EPYC), summing to 50 min.", "Together these used 66 vCPU-hours.", "These runs were for 6 cuts of its faces together."]}}